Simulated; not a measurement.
{"material": "amorphous Hf₅₁Al₄₉ oxynitride with 12% N", "nominal_atomic_percent": {"Al": 18.45, "Hf": 19.2, "N": 7.48, "O": 54.86}, "how_its_cells_were_made": "The learned potential PET-MAD-S 1.6 cooled 6 melts of about 100 atoms (starting temperature 4000 to 4500 K) at 88 to 99 K/ps, with its pressure corrected to DFT's, to 45% of their starting temperature, and then to 300 K in a few ps. VASP, in r²SCAN+rVV10 without spin, then relaxed each glass's atoms and volume at 0 K. Springs kept the hot anions from pairing. So fast a quench leaves more disorder than a real glass has, and the composition may really crystallise or unmix.", "cell": "Number 4 of 6. One cell's values scatter about the glass's.", "atoms_in_the_cell": {"Al": 18, "Hf": 19, "N": 8, "O": 53}, "structure": {"method": "A learned potential's quench, last relaxed in r²SCAN+rVV10 by our DFT code.", "cubic_cell_side_angstrom": 10.525, "positions_angstrom": {"Al": [[4.09, 7.29, 6.65], [4.73, 7.67, 9.74], [10.09, 6.53, 0.02], [6.43, 2.29, 4.52], [9.81, 8.7, 2.35], [5.14, 5.06, 4.86], [1.57, 1.68, 0.01], [9.92, 8.55, 8.26], [0.97, 6.35, 7.87], [7.52, 4.17, 3.02], [7.78, 7.8, 10.43], [6.0, 9.22, 1.44], [7.93, 9.2, 4.17], [3.69, 0.01, 0.6], [1.63, 3.71, 8.16], [1.5, 4.03, 5.22], [4.17, 9.76, 8.27], [6.68, 0.43, 9.7]], "Hf": [[1.39, 0.51, 3.24], [1.62, 8.5, 5.84], [6.93, 7.13, 7.24], [5.03, 5.87, 1.47], [1.33, 0.84, 7.02], [6.96, 0.16, 6.6], [9.45, 1.46, 8.87], [7.8, 4.15, 6.54], [2.76, 6.26, 3.76], [2.38, 5.04, 0.17], [3.69, 2.36, 5.1], [9.48, 1.86, 4.93], [8.9, 1.3, 1.58], [0.04, 3.96, 2.08], [4.6, 9.58, 4.03], [7.61, 4.12, 9.98], [9.74, 6.1, 4.61], [4.44, 2.45, 8.39], [5.27, 2.74, 1.34]], "N": [[3.32, 4.43, 4.8], [5.46, 0.54, 8.22], [6.69, 4.17, 4.67], [6.03, 7.5, 0.58], [5.12, 8.11, 7.96], [10.4, 1.94, 2.95], [3.53, 8.05, 4.97], [6.52, 4.35, 1.49]], "O": [[3.97, 6.18, 10.1], [0.92, 4.87, 3.79], [3.19, 1.23, 9.74], [0.87, 9.28, 2.64], [2.73, 2.34, 7.08], [7.75, 2.27, 3.2], [4.92, 6.14, 3.45], [3.13, 3.91, 9.04], [8.44, 5.96, 10.26], [1.45, 3.27, 0.8], [0.11, 10.15, 8.23], [8.74, 10.09, 2.55], [8.29, 6.13, 6.02], [9.49, 3.91, 5.36], [2.47, 7.08, 7.25], [10.37, 0.97, 0.2], [3.21, 0.51, 4.18], [3.82, 9.2, 9.95], [8.01, 0.19, 8.3], [1.11, 4.76, 6.77], [8.22, 8.03, 8.61], [9.05, 7.85, 3.78], [2.35, 0.82, 1.47], [7.02, 8.75, 5.84], [7.57, 2.1, 5.97], [8.98, 5.14, 3.01], [0.58, 5.7, 1.13], [1.03, 7.16, 4.48], [0.83, 10.29, 5.28], [10.5, 7.59, 6.82], [4.99, 2.44, 3.38], [9.34, 7.95, 0.85], [5.1, 2.87, 6.47], [5.42, 0.69, 0.71], [7.26, 9.6, 0.18], [6.44, 9.14, 3.19], [0.93, 5.08, 9.15], [9.07, 3.45, 0.91], [8.52, 0.05, 5.11], [0.34, 7.44, 9.25], [7.79, 1.7, 10.35], [3.88, 4.03, 1.21], [2.93, 6.3, 1.85], [6.99, 5.25, 8.14], [5.61, 0.62, 5.06], [0.91, 2.2, 8.83], [4.26, 9.45, 2.05], [5.33, 6.15, 6.21], [10.04, 1.68, 6.82], [5.74, 3.16, 9.75], [2.78, 9.89, 7.15], [1.48, 2.27, 5.0], [8.62, 3.28, 8.38]]}}, "density": {"method": "The volume that VASP's r²SCAN+rVV10 gave after the learned potential's quench.", "known_error": "It was 4% from the measured density (root mean square) in 45 oxide glasses and dense films.", "g_per_cm3": 6.89}, "thermal_conductivity": {"method": "Calculated by the harmonic theory of Allen and Feldman, in r²SCAN+rVV10 without spin, by our plane-wave PAW DFT code. That relaxed the cell's atoms again at its volume, to 0.003 eV/Å, and found its force constants by perturbation theory, at 500 eV and Γ. They were interpolated to 4×4×4 wavevectors, with the long-ranged forces of the Born charges. A mode's diffusivity sums its couplings to the others by the heat flux, and we gave that sum's delta function a Gaussian's standard deviation of 1.4 meV, which is four spacings of the lower half of the modes. The modes have Bose–Einstein statistics, and the structure is frozen at every temperature. Anharmonicity, the long free paths of sound waves, any electrons' heat and a film's interfaces are left out.", "known_error": "It usually reads low, and it failed its check on films. For about 55 bulk oxide glasses at room temperature, it gave a median 0.8 of the measured value, and 0.65 to 1.1 for eight in ten. About a quarter of those were measured as diffusivities, which we multiplied by our own heat capacities. For 19 oxide and nitride films the median was 0.8 too, but that range was 0.5 to 1.6, and it predicted the changes between one laboratory's films no better than assuming none. In–Zn and In–Ga–Zn oxides read 0.45 to 0.75, and no oxide of Hf or Zr could be checked. Other temperatures are nearly unchecked, and the cold values can be much lower still, as Si₃N₄'s was at 100 K.", "at_300_k_w_per_m_k": 0.878, "along_x_y_and_z_at_300_k_w_per_m_k": [0.897, 0.878, 0.859], "by_temperature_w_per_m_k": {"100 K": 0.375, "150 K": 0.55, "200 K": 0.691, "250 K": 0.798, "300 K": 0.878, "400 K": 0.981, "500 K": 1.04, "600 K": 1.08}}, "dielectric_response": {"method": "Perturbation theory in r²SCAN+rVV10 by our DFT code, on a shifted 2×2×2 mesh, with the ions' part from the harmonic modes at Γ. One soft mode can dominate that part in a cell.", "known_error": "These weren't themselves checked against measurements. In 356 oxide cells both constants were a median 2% above those of a method in VASP, whose static constant erred by about 25% against measured oxides. That one was 1.6 to 1.8 times too high for five of nine films with much La or Zr, and only 0.4 to 0.6 of the four highest measured constants, those of Nb₂O₅, SrTa₂O₆, LaLuO₃ and a bismuth borate.", "electronic_dielectric_constant": 3.93, "static_dielectric_constant": 14.4, "mean_born_charges_e": {"Al": 2.87, "Hf": 4.74, "N": -2.65, "O": -2.27}}, "run_times": ["r²SCAN+rVV10 relaxation, perturbation theory with a field and Allen–Feldman sums in our DFT code (98 atoms): 660 s on 16 vCPUs (AMD EPYC)."]}